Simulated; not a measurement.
{"formula": "Mn2Ge", "space_group": "P-62m", "property": "orbital make-up of the electronic states", "method": {"name": "r²SCAN, with Löwdin's projections of the states", "program": "our DFT code", "known_error": "In our tests on 61 crystals, our DFT code and VASP agreed within 0.05 eV on a centre and 1 point on a share nine times in ten, but another choice of orbitals often changes a share by 10 to 60% of itself, and typically moves a centre by 0.1 eV, or by 0.3 for an early metal's d and 0.7 for a metal's p."}, "notes": ["Our DFT code projects the states on free atoms' orbitals, made orthogonal by Löwdin's method, and our own script averages over energy, so counts and shares are approximate.", "A shell's centre is the mean energy of the middle 80% of its filled states, over all its element's atoms, and its marks are the means around their 10% and 90% points. Its count includes its share of the bonds, so a formally empty shell has one too.", "Energies are from the Fermi level, and states are counted down to −12 eV, or −17 for Ge 4s and Ge 4p. A shell may have gaps between its marks, so its centre is a mean and needn't be a level. Weight in a distant band can pull a mark far out, and the centre too.", "Densities of states are of both spins, and are converged to about 5%, except beside narrow peaks and in dips. Those at the Fermi level are averaged over about 0.1 eV, so beside a steep edge they take in its tail.", "The rest of the states lies in shells that aren't named, such as most elements' outer s, or in no orbital, as between the atoms. Most metals' empty p shells aren't projected on, so their neighbours' counts and shares take in part of that weight.", "The remaining notes are on the crystal's structure and ground state.", "r²SCAN can give a metal moments that are too large, or that the real one lacks, and can choose the wrong order.", "r²SCAN's large moments on Mn made several metals' volumes over 5% too large in our tests."], "values": {"filled_shells": {"Mn 3d": {"electrons_per_atom": 5.8, "centre_eV": -2.5, "lower_mark_eV": -4.4, "upper_mark_eV": -0.8}, "Ge 4s": {"electrons_per_atom": 1.5, "centre_eV": -9.69, "lower_mark_eV": -11.1, "upper_mark_eV": -5.4}, "Ge 4p": {"electrons_per_atom": 3.3, "centre_eV": -3.93, "lower_mark_eV": -6.0, "upper_mark_eV": -1.6}}, "states_at_the_fermi_level_per_eV_per_atom": 0.44, "mean_states_per_eV_per_atom_in_ranges_from_the_fermi_level": {"−1.5 to 0 eV": 0.73, "−0.3 to 0 eV": 0.46, "0 to 0.3 eV": 0.39, "0 to 1.5 eV": 0.59}, "shares_at_the_fermi_level_percent": {"Mn 3d": 81, "Ge 4p": 9, "Ge 4s": 2, "the rest": 9}, "states_at_the_fermi_level_per_eV_per_atom_of_its_element": {"Mn 3d": 0.53, "Ge 4s": 0.023, "Ge 4p": 0.12}}, "structure": {"cell": {"a": 6.586, "c": 3.379}, "sites": [["Mn", "3f", 0.3984, 0, 0], ["Mn", "3g", 0.7377, 0, 0.5], ["Ge", "1a", 0, 0, 0], ["Ge", "2d", "1/3", "2/3", 0.5]], "relaxed_in": "r²SCAN", "starting_structure": "a calculated one from the Open Quantum Materials Database"}, "ground_state": {"method": "r²SCAN", "program": "our DFT code", "energy_above_hull_meV_per_atom": 4, "magnetic_order": "ferromagnetic"}, "notes_on_the_results": {"notes": ["Within 1.5 eV of the Fermi level the density of states, per eV and atom and averaged over about 0.1 eV, is highest (1.08) at +0.85 eV. It stays above half of that from +0.63 to +1.23 eV. Within 1.5 eV of the Fermi level it is lowest (0.34) at +0.30 eV."]}, "run_times": {"this_property": ["Our DFT code, r²SCAN single point with density of states (9 atoms, 396 k-points, 2,736-point k-mesh for the density of states, spin-polarised): 65 s on 16 vCPUs (AMD EPYC)."]}}